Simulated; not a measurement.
{"formula": "TaCrPd6", "space_group": "P4/mmm", "property": "relaxed structure and formation energy", "method": {"name": "r²SCAN", "program": "dft", "known_error": "On magnetic metals in our tests, it missed measured formation enthalpies by 0.08 eV per atom and volumes by 2% on average. Its competing phases and elements may have used any of our builds. Put on one zero, their energies agreed within 0.13 meV per atom in nine of ten, but about one magnetic run in fifty ended in another state."}, "notes": ["A learned potential took the relaxation's first steps, and DFT finished it. No distortion of lower symmetry was looked for, except any that an order of spins or orbitals brings, so the crystal may be unstable against one.", "The values with spin–orbit coupling rest on a further run, with no atom moved and the spins started along c. All the others leave it out.", "The hull is built from a list of measured and predicted phases of these elements, in the same method. Most of those were relaxed by a learned potential and then loosely by DFT, which in a few left the potential's cell as it was.", "In our tests the cohesive energies of 22 transition metals missed by 0.4 eV per atom on average, and a compound carries its elements' errors in proportion.", "The states at the Fermi level are averaged over about 0.1 eV.", "A label such as Pd1 counts that element's sites, in the structure's order.", "The formation energy is relative to bcc Ta, antiferromagnetic bcc Cr and fcc Pd (ferromagnetic in r²SCAN, unlike the real metal; the moments lower that metal by about 10 meV per Pd atom).", "Our list of phases has no other structure of this formula, so none was compared.", "r²SCAN puts the magnetic metals Cr, Fe and Co too low in energy beside many of their compounds, so one that has been made can seem unstable, most of all where that element is among its competing phases. In our tests, the formation energies of CoSb, Co₂P, Zr₂Co, HfCo₂, FeGe, FeSi and Cr₃Si lay about 0.1 to 0.2 eV per atom above measured ones, but those of Pt's alloys with Cr or Fe (CrPt₃, FePt, FePt₃ and Fe₃Pt) lay about as far below.", "r²SCAN can give a metal moments that are too large, or that the real one lacks, and can choose the wrong order."], "structure": {"cell": {"a": 3.924, "c": 7.824}, "sites": [["Ta", "1a", 0, 0, 0], ["Cr", "1b", 0, 0, 0.5], ["Pd", "1c", 0.5, 0.5, 0], ["Pd", "1d", 0.5, 0.5, 0.5], ["Pd", "4i", 0, 0.5, 0.2437]], "relaxed_in": "r²SCAN", "before_relaxation": {"source": "a calculated one from the Alexandria database", "space_group": "P4/mmm", "cell": {"a": 3.951, "c": 7.882}, "sites": [["Ta", "1a", 0, 0, 0], ["Cr", "1b", 0, 0, 0.5], ["Pd", "1c", 0.5, 0.5, 0], ["Pd", "1d", 0.5, 0.5, 0.5], ["Pd", "4i", 0, 0.5, 0.2452]]}}, "values": {"formation_energy_eV_per_atom": -0.354, "energy_above_hull_meV_per_atom": 0, "cohesive_energy_eV_per_atom": 4.86, "band_gap_eV": 0.0, "states_at_fermi_level_per_eV_per_atom": 0.39, "unenhanced_sommerfeld_coefficient_mJ_per_K2_per_mol_of_atoms": 0.91, "density_g_per_cm3": 12.01, "volume_Å3_per_atom": 15.06, "magnetic_order": "antiferromagnetic", "kind_of_order_is_decided_in_this_method": true, "net_moment_μB_per_formula_unit": 0.0, "formation_energy_with_spin_orbit_eV_per_atom": -0.353, "band_gap_with_spin_orbit_eV": 0.0, "states_at_fermi_level_with_spin_orbit_per_eV_per_atom": 0.4, "dimensions_of_bonding": 3, "is_polar": false, "nearest_neighbours_Å": {"Pd–Pd": 2.74, "Ta–Pd": 2.74, "Cr–Pd": 2.77}, "neighbours": {"Ta": "12 Pd (8 at 2.74 and 4 at 2.77 Å) [cuboctahedron]", "Cr": "12 Pd (4 at 2.77 and 8 at 2.81 Å) [cuboctahedron]", "Pd1": "8 Pd at 2.74 Å and 4 Ta at 2.77 Å [cuboctahedron]", "Pd2": "4 Cr at 2.77 Å and 8 Pd at 2.81 Å [cuboctahedron]", "Pd3": "2 Ta at 2.74 Å, 8 Pd (2 at 2.74, 4 at 2.77 and 2 at 2.81 Å) and 2 Cr at 2.81 Å [cuboctahedron]"}, "shortest_distances_of_other_pairs_Å": {"Ta–Cr": 3.91, "Ta–Ta": 3.92, "Cr–Cr": 3.92}, "lowest_mixture_of_other_formulas": [{"formula": "TaPd5", "space_group": "Cmmm", "share_of_atoms": 0.75, "formation_energy_eV_per_atom": -0.4, "structure_is_from": "Alexandria"}, {"formula": "CrPd", "space_group": "P4/mmm", "share_of_atoms": 0.25, "formation_energy_eV_per_atom": -0.149, "structure_is_by_analogy": true}], "energy_above_that_mixture_meV_per_atom": -17}, "notes_on_the_results": {"notes": ["The relaxed crystal is itself among the listed phases, one from Alexandria."]}, "run_times": {"relaxation_and_ground_state": ["The learned potential PET-OMat, first guess at the structure, which DFT may not use (8 atoms): 12 s on 4 vCPUs (Intel Xeon).", "r²SCAN single point, 10 runs (spin-polarised): from 10 s (8 atoms, 64 k-points) to 35 s (16 atoms, 200 k-points, light settings) on 4 vCPUs (AMD EPYC), summing to 3.6 min.", "r²SCAN single point, 5 runs (spin-polarised): from 12 s (16 atoms, 192 k-points, light settings) to 21 s (16 atoms, 392 k-points) on 16 vCPUs (AMD EPYC), summing to 87 s.", "r²SCAN relaxation, 4 runs (spin-polarised, 4 steps): from 12 s (8 atoms, 294 k-points) to 33 s (16 atoms, 392 k-points) on 16 vCPUs (AMD EPYC), summing to 72 s.", "r²SCAN single point with band energies (16 atoms, 392 k-points, bands at 111 k-points, spin-polarised): 47 s on 16 vCPUs (AMD EPYC).", "r²SCAN single point with density of states (16 atoms, 98 k-points, 784-point k-mesh for the density of states, spin-polarised): 24 s on 16 vCPUs (AMD EPYC).", "r²SCAN+SOC single point with density of states (16 atoms, 98 k-points, 784-point k-mesh for the density of states): 63 s on 16 vCPUs (AMD EPYC).", "Together these used 93 vCPU-minutes."]}}